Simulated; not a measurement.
{"formula": "AgPdSbS3", "space_group": "P2_12_12_1", "property": "refractive index and optical absorption", "method": {"name": "r²SCAN by independent particles, moved to HSE06's gap, without excitons, local fields, phonons or spin–orbit coupling", "program": "dft", "known_error": "In our tests on 54 crystals with direct gaps over 1.2 eV, it missed the refractive index measured below the gap by 3% on average, while Abbe numbers were about a quarter too high, and absorption near the edge was often only half the measured."}, "notes": ["If p, d or f levels of Sb form a band edge, spin–orbit coupling mixes them, which can brighten a weak or forbidden transition, though not one that parity forbids, and can shrink the spread between polarisations.", "The onsets share the error of HSE06's gap. In our tests on nine compounds of Pd, Pt or Ir without moments, none an oxide, fluoride or chloride, HSE06 missed the measured gap by 0.3 eV on average, either way.", "Coordinates of k are in the reciprocal axes of the conventional cell.", "The remaining notes are on the crystal's structure and ground state.", "r²SCAN puts Cu's and Ag's filled d levels too high, so such a compound's gap is typically 0.6 to 1.1 eV too narrow, and can close."], "structure": {"cell": {"a": 5.097, "b": 7.929, "c": 13.445}, "sites": [["Ag", "4a", 0.047, 0.1268, 0.4349], ["Pd", "4a", 0.014, 0.6169, 0.7475], ["Sb", "4a", -0.0059, 0.1443, 0.127], ["S", "4a", 0.17, 0.1322, 0.9136], ["S", "4a", 0.2252, 0.3624, 0.7121], ["S", "4a", 0.2077, 0.6024, 0.9054]], "relaxed_in": "r²SCAN", "starting_structure": "a calculated one from the Open Quantum Materials Database"}, "values": {"refractive_index_at_long_wavelengths": 3.14, "electronic_permittivity": 9.84, "refractive_index_at_589_nm": 4.23, "refractive_index_at_589_nm_by_polarisation": {"along a": 3.55, "along b": 4.22, "along c": 4.86}, "birefringence_at_long_wavelengths": 0.447, "birefringence_at_589_nm": 1.308, "abbe_number": null, "onset_of_direct_absorption_at_1_per_μm_eV": 1.75, "onset_above_band_gap_eV": 0.14, "onset_of_direct_absorption_at_10_per_μm_eV": 2.0, "direct_absorption_at_589_nm_per_μm": 16, "efficiency_of_an_ideal_solar_cell_0.5_μm_thick_by_direct_absorption_percent": 25.8}, "ground_state": {"method": "r²SCAN", "program": "dft", "energy_above_hull_meV_per_atom": 1, "magnetic_order": "none"}, "notes_on_the_results": {"notes": ["Every transition is moved up by 0.68 eV, which makes the least direct gap 1.66 eV, as in HSE06. The band gap in HSE06 is 1.61 eV, and without phonons nothing is absorbed between the two.", "The transition across r²SCAN's least direct gap, at a point near k = (0.36, 0, 0), is forbidden or nearly so: its Kane energy 2|p|²/m is under 0.01 eV. The first transition at that point whose mean Kane energy is 1 eV or more lies 1.48 eV higher.", "Some polarisation reaches 1 per μm at 1.71 eV, and at 1.80 eV all of them do, a spread of 0.09 eV. By axis, it is first reached at 1.77 eV along a, 1.71 eV along b and 1.80 eV along c.", "Up to 9 eV, the mean ε₂, smoothed by 0.1 eV, has a peak of 11 at 2.6 eV.", "Light of 589 nm lies above the direct gap, so the index there is the real part of a complex one, which we haven't tested and which can change fast with the wavelength. The mean index doesn't rise from 656 nm to 486, where it is 4.01 and 3.69, so it has no Abbe number.", "Sunlight (AM1.5G) offers 25.3 mA/cm² above the band gap of 1.61 eV, of which a film 500 nm thick on a mirror, with no reflection at its front, absorbs 21.5 by direct transitions. With only the radiative loss of a perfect absorber with that gap, a film's efficiency would be 25.8%."]}, "run_times": {"this_property": ["HSE06 single point with band energies (24 atoms, 30 k-points, bands at 11 k-points): 92 s on 32 vCPUs (AMD EPYC).", "r²SCAN single point with independent-particle optics (24 atoms, 60 k-points, 30-point k-mesh for the optics, 261 bands, k·p interpolation between the k-points): 3.5 min on 4 vCPUs (AMD EPYC).", "r²SCAN single point with independent-particle optics (24 atoms, 60 k-points, 1 k-point for the optics, 55 empty bands): 1.8 min on 4 vCPUs (AMD EPYC).", "Together these used 70 vCPU-minutes."]}}